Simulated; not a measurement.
{"formula": "La2S3", "space_group": "R-3c", "property": "effective masses", "method": {"name": "r²SCAN+rVV10 without spin–orbit coupling or phonons, as the bare bands' conductivity masses, averaged over each edge's carriers at 300 K", "program": "The DFT code and BoltzTraP2 26.3.1", "known_error": "In our tests against HSE06 with spin–orbit coupling, r²SCAN's mean masses were 8% off for the electrons of 12 semiconductors and 13% off for the holes of nine, which were mostly too light."}, "notes": ["A carrier's mass is the harmonic mean over directions.", "The distance to the next band is the least at one k-point, among the states within 0.1 eV of the edge.", "Coordinates of k are in the reciprocal axes of the conventional cell.", "The remaining notes are on the crystal's structure and ground state.", "The gap in r²SCAN+rVV10 is typically 20 to 30% too narrow, by our tests."], "caution": "Some of these results are doubtful; see the notes after them.", "structure": {"cell": {"a": 7.348, "c": 18.857}, "sites": [["La", "12c", 0, 0, 0.1435], ["S", "18e", 0.2915, 0, 0.25]], "relaxed_in": "r²SCAN+rVV10", "starting_structure": "a calculated one from the Alexandria database"}, "values": {"electron_mass_mₑ": 1.6, "electron_masses_by_direction_mₑ": {"in the ab plane": 1.4, "along c": 2.1}, "electron_density_of_states_mass_mₑ": 5.5, "effective_density_of_conduction_states_at_300_K_per_cm3": 3.2e+20, "conduction_bottom_at": "near k = (0.29, 0.29, 0)", "distance_to_the_next_conduction_band_eV": 0.0, "hole_mass_mₑ": 2.8, "hole_masses_by_direction_mₑ": {"in the ab plane": 3.0, "along c": 2.6}, "hole_density_of_states_mass_mₑ": 12, "effective_density_of_valence_states_at_300_K_per_cm3": 1e+21, "valence_top_at": "near k = (0.23, 0, 0.69)", "distance_to_the_next_valence_band_eV": 0.0}, "ground_state": {"method": "r²SCAN+rVV10", "program": "dft", "energy_above_hull_meV_per_atom": 104, "magnetic_order": "none"}, "notes_on_the_results": {"notes": ["The valence band comes within 0.02 eV of its top at a point near k = (0.33, 0, 0.33) too.", "HSE06 puts the valence top at Γ, so the holes' masses may differ from these.", "The remaining notes are on the crystal's structure and ground state.", "The crystal lies 104 meV per atom above another structure of this formula, a measured one (COD 1527122) in space group Pnma."]}, "run_times": {"this_property": ["r²SCAN+rVV10 single point with band energies, 2 runs (10 atoms, 3×3×3 k-mesh): 6 s (bands at 2 k-points) and 12 s (bands at 32 k-points) on 4 vCPUs (Intel Xeon).", "r²SCAN+rVV10 single point with band energies, 5 runs (10 atoms, 3×3×3 k-mesh): from 7 s (bands at 100 k-points) to 23 s (bands at 320 k-points) on 16 vCPUs (Intel Xeon), summing to 75 s.", "BoltzTraP2, band interpolation and Boltzmann transport (10 atoms, 8 bands, 547 irreducible k-points): 18 s on 4 vCPUs (AMD EPYC).", "Together these used 22 vCPU-minutes."]}}